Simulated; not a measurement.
{"formula": "Ag6ZnSn", "space_group": "Amm2", "property": "electric field gradients and quadrupole couplings", "method": {"name": "r²SCAN", "program": "dft", "known_error": "In our tests on 74 crystals, 83 quadrupole couplings of various elements lay typically 10% from the measured ones, and within 25% four times in five, though small ones can be far off."}, "notes": ["The gradients are for atoms at rest. Vzz is the tensor's principal value of largest size. A coupling is the size of eQVzz/h, for the isotope's tabulated quadrupole moment Q (Stone, IAEA, INDC(NDS)-0833, 2021). A site's number counts its element's sites in the structure's order.", "Spin–orbit coupling is left out, which can move the gradients at and beside Sn. In our tests it moved some heavy elements' by next to nothing, and Bi's in Bi₂Se₃ by over half.", "The remaining notes are on the crystal's structure and ground state.", "r²SCAN puts grey tin, the reference for Sn, about 0.1 eV per atom too far below white tin, the metal (against the real difference in Mehl et al., arXiv:2010.07168). So a metal's formation energy can be about 0.1 eV too high for each Sn atom, as our fit to measured intermetallics also finds, with a wide scatter. That changes its energy above the hull only where elemental Sn is a competing phase."], "caution": "Some of these results are doubtful; see the notes after them.", "values": {"sites": {"Ag1": {"Vzz_1e21_V_per_m2": 0.88, "asymmetry": 0.97}, "Ag2": {"Vzz_1e21_V_per_m2": -2.2, "asymmetry": 0.32}, "Ag3": {"Vzz_1e21_V_per_m2": -1.35, "asymmetry": 0.67}, "Ag4": {"Vzz_1e21_V_per_m2": -1.77, "asymmetry": 0.79}, "Zn": {"Vzz_1e21_V_per_m2": -1.05, "asymmetry": 0.04, "Vzz_axis": "along b", "isotope": "67Zn", "quadrupole_coupling_size_MHz": 3.1, "highest_NQR_line_MHz": 0.931}, "Sn": {"Vzz_1e21_V_per_m2": null}}}, "structure": {"cell": {"a": 4.216, "b": 8.153, "c": 8.229}, "sites": [["Ag", "2a", 0, 0, 0], ["Ag", "2b", 0.5, 0, 0.2457], ["Ag", "4d", 0, 0.245, 0.2475], ["Ag", "4e", 0.5, 0.2427, 0.4979], ["Zn", "2a", 0, 0, 0.48], ["Sn", "2b", 0.5, 0, 0.7489]], "relaxed_in": "r²SCAN", "starting_structure": "a calculated one from the Alexandria database"}, "ground_state": {"method": "r²SCAN", "program": "dft", "energy_above_hull_meV_per_atom": 41, "magnetic_order": "none"}, "notes_on_the_results": {"notes": ["In 10²¹ V/m², Vzz comes out as +0.5 (asymmetry 0.87) at Sn. That isn't given as a value, since it changes much with the k-points.", "At Ag1, Ag2, Ag3 and Ag4, a coarser mesh of k-points may change the gradient by up to a quarter, or by 0.04 × 10²¹ V/m² where it is small.", "Where the asymmetry is near 1, Vzz's sign and axis say little."]}, "run_times": {"this_property": ["r²SCAN single point with electric field gradients, 2 runs (8 atoms): 24 s (1,296 k-points) and 44 s (2,744 k-points) on 16 vCPUs (AMD EPYC)."]}}